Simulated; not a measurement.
{"property": "formation energy and charge levels of a defect in a 2D semiconductor or insulator", "host": "monolayer phosphorene (black phosphorus)", "formula": "P", "defect": "an adatom of Cs", "symbol": "Cs_ad", "series": ["Adatoms on monolayer phosphorene, with what is put in changing", "Monolayers with Cs as an adatom, with the host changing"], "method": "Plane-wave PAW DFT in our DFT code, on a free-standing monolayer that repeats only in its plane, with no symmetry and no vibrations. r²SCAN+rVV10 made 65 rough relaxations in a cell of 48 sites at one k-point, from different sites, remade bonds, random moves and net spins, and from the lowest neutral shapes among 120 relaxations in a learned potential. The search had no starts from the learned potential PET-MAD. In 3,051 other cases its starts gave a neutral form over 0.1 eV (4% of a typical gap) below the other first starts' in 1.0%, and such a form of another defect in 2.4%. That test covered only neutral states. r²SCAN+rVV10 relaxed the lowest few at each charge in the main cell of 144 sites at Γ, and HSE06, which has no dispersion here, relaxed the lowest few of those, and each charge's shape at the next. r²SCAN+rVV10 also tried HSE06's lowest. rev-vdW-DF2 relaxed only r²SCAN+rVV10's lowest, or failing that HSE06's. Each of these three functionals has its own lattice, which is held. Forces were brought under 0.025 eV/Å. The charges from −2 to +2 were tried. The screened hybrid is a single point on HSE06's structure. It is r²SCAN with a share of exact exchange that follows the sheet's calculated screening, from 7% at short range to 100% at long range. Spin–orbit coupling is only in the values that name it, which are single points with any moment along the normal. Each listed charge's lowest state in the main cell was tested by our DFT code's search for lower electronic states. A charged cell is corrected to a lone defect by our own form of the dielectric-slab correction (after Komsa and others, Phys. Rev. X 4, 031044), with r²SCAN+rVV10's static polarisabilities and the far atoms' potentials. VASP 6.6.1 repeated r²SCAN+rVV10's structures as single points.", "lab_check_and_known_error": "This kind missed its lab check for levels, sites and ionisation energies, and passed it for the type of doping. The levels were measured by tunnelling in Mo and W dichalcogenides on substrates, while these sheets are free, and are themselves uncertain by 0.1 to 0.35 eV. With spin–orbit shifts added, HSE06's one-electron levels missed 21 measured depths by 0.30 eV on average (14% of the gap, against a mark of 10%), mostly by being shallower, and ordered 87% of clearly different pairs rightly. Its charge transition levels missed 12 by 0.29 eV (15%), the screened hybrid's by 0.27 (14%), and both ordered only 55% rightly. HSE06 had the measured type of doping in 24 of 26 cases, and the site, shape or spin in 10 of 14, some of them measured on thicker crystals, and two hosts' ionisation energies missed by 3% on average. Before doubtful measurements were set aside those were 25 of 29, 10 of 15 and, for three hosts, 6%. No formation energy was checked against a measurement. In r²SCAN+rVV10, and mostly in Mo and W dichalcogenides, a cell about twice as large moved formation energies and levels by 0.02 eV on average (under 1% of the mean energy or gap), though a shallow carrier's can move by 0.2. In that functional VASP repeated 49 formation energies to 0.02 eV on average (0.7% of their mean size), and 99 levels to under 0.01 eV (0.3% of the gap). In 59 cases from across this kind, a search with three times the starts found an HSE06 state that was over 0.1 eV lower (4% of a typical gap) at 10 of 195 charges, by up to 0.85 eV, though at none in a Mo or W dichalcogenide.", "definitions": "A defect counts as named while its guests stay near their sites and no other atom leaves its own by most of a bond. Other defects of the same atoms, such as swaps, weren't searched in full. Charge transition levels are thermodynamic, between the lowest shapes and spins found at each charge, and include the weakly screened energy of charging a sheet in vacuum. Of the band gaps, only the screened hybrid's and G₀W₀'s have that energy too, so a level just beyond another method's edge (a negative depth) can be inside a free sheet's gap. The screened hybrid's depths can be a few tenths of an eV too large, as its gap is mostly wider than G₀W₀'s and lacks spin–orbit coupling. A substrate or a dielectric would narrow the gap, and make donors and acceptors shallower. A carrier spreads over the cell if its mean weight on the outer half of the atoms is over 60% of that on all. A charge that is only such a carrier isn't counted, and a method that doesn't hold a charge has no value for its levels. A defect that is positive at mid-gap acts as a donor, and one that is negative as an acceptor, while a neutral one may still be a deep trap. There two charges are given where a level lies within 0.1 eV, and a neutral defect's spread carrier counts as given up. The screening length is 2π times the in-plane polarisability. One-electron levels are Kohn–Sham eigenvalues above that method's valence band, aligned by the far atoms with no charge correction. They're among the ten bands on either side of the last filled one, less those that spread over the cell. Without spin or spin–orbit coupling each holds two electrons. HSE06's solid reservoirs have r²SCAN+rVV10's cells, which are scaled to its own minimum unless they hold layers, chains or molecules. In a limit that is rich in one of the host's elements, the monolayer sets the other's, and no further compound is considered. A method in which the monolayer is unstable against its elements has no such limits. Heights count from the bent sheet, and nearest atoms are in Å from the defect's middle, with z along the normal. Moments are Hirshfeld's. A small v is a vacancy.", "notes": ["At the charge +2, r²SCAN+rVV10 didn't hold a further hole at the defect.", "At the charge -2, r²SCAN+rVV10 didn't hold a further electron at the defect.", "In the screened hybrid the charge -1 is stable over less than 0.15 eV, which is within the method's error."], "host_values": {"lattice_constants_Å": {"HSE06": [3.284, 4.583], "r²SCAN+rVV10": [3.288, 4.587], "rev-vdW-DF2": [3.309, 4.541]}, "bonds_in_HSE06_Å": {"P–P": [2.2, 2.23]}, "band_gap_eV": {"HSE06": 1.6, "screened hybrid": 2.15, "r²SCAN+rVV10": 1.03, "rev-vdW-DF2": 0.78, "r²SCAN+rVV10 with spin–orbit coupling": 1.03, "G₀W₀ from r²SCAN, on HSE06's structure": 2.18}, "valence_band_from_the_vacuum_eV": {"HSE06": -5.46, "screened hybrid": -5.76, "r²SCAN+rVV10": -5.2, "rev-vdW-DF2": -5.16, "r²SCAN+rVV10 with spin–orbit coupling": -5.2}, "static_screening_length_in_r²SCAN+rVV10_Å": 32.4}, "formation_energy_when_neutral_eV": {"caution": "Some of these results are doubtful; see the notes after them.", "from bcc Cs": {"HSE06": -1.04, "r²SCAN+rVV10": -1.49, "rev-vdW-DF2": -1.42, "r²SCAN+rVV10 in VASP": -1.48}, "notes_on_the_results": {"caution": ["The defect overlaps its images, so this value depends on the cell's size. In r²SCAN+rVV10 it moves by +0.22 eV from Γ to the zone's boundary. In r²SCAN+rVV10, rev-vdW-DF2 and r²SCAN+rVV10 in VASP a carrier spreads over the cell, unlike in HSE06."]}}, "energy_released_as_the_free_neutral_atom_joins_the_sheet_eV": {"HSE06": 1.71, "r²SCAN+rVV10": 2.26, "rev-vdW-DF2": 2.13}, "charge_with_the_Fermi_level_at_mid_gap": {"HSE06": "+1", "screened hybrid": "+1", "r²SCAN+rVV10": "+1", "rev-vdW-DF2": "+1"}, "charges_stable_within_the_gap": {"HSE06": [1, 0], "screened hybrid": [1, 0, -1]}, "charge_transition_levels": [{"transition": "(+1/0)", "caution": "Some of these results are doubtful; see the notes after them.", "from_the_vacuum_eV": {"HSE06": -4.34, "screened hybrid": -4.44, "r²SCAN+rVV10": -4.59, "rev-vdW-DF2": -4.79, "r²SCAN+rVV10 with spin–orbit coupling": -4.59, "r²SCAN+rVV10 in VASP": -4.58}, "above_the_valence_band_eV": {"HSE06": 1.11, "screened hybrid": 1.32, "r²SCAN+rVV10": 0.6, "rev-vdW-DF2": 0.36, "r²SCAN+rVV10 with spin–orbit coupling": 0.6}, "below_the_conduction_band_eV": {"HSE06": 0.48, "screened hybrid": 0.83, "r²SCAN+rVV10": 0.43, "rev-vdW-DF2": 0.42, "r²SCAN+rVV10 with spin–orbit coupling": 0.43}, "notes_on_the_results": {"caution": ["The defect overlaps its images, so this value depends on the cell's size. In r²SCAN+rVV10 it moves by +0.22 eV from Γ to the zone's boundary. In r²SCAN+rVV10, rev-vdW-DF2, r²SCAN+rVV10 with spin–orbit coupling and r²SCAN+rVV10 in VASP a carrier spreads over the cell, unlike in HSE06."]}}, {"transition": "(0/-1)", "caution": "Some of these results are doubtful; see the notes after them.", "from_the_vacuum_eV": {"HSE06": -3.64, "screened hybrid": -3.73}, "above_the_valence_band_eV": {"HSE06": 1.82, "screened hybrid": 2.03}, "below_the_conduction_band_eV": {"HSE06": -0.23, "screened hybrid": 0.12}, "notes_on_the_results": {"caution": ["The defect overlaps its images, so this value depends on the cell's size."]}}], "agreement_of_the_methods": "HSE06, r²SCAN+rVV10 and rev-vdW-DF2 agree on the sign of the formation energy from the elements, and span 0.45 eV, or 30% of the largest. HSE06, screened hybrid, r²SCAN+rVV10 and rev-vdW-DF2 agree on its charge at mid-gap. From the vacuum, the 4 functionals' (+1/0) levels span 0.45 eV, or 28% of HSE06's gap. From the vacuum, the 2 functionals' (0/-1) levels span 0.09 eV, or 6% of HSE06's gap.", "states": [{"charge": 1, "method": "HSE06", "net_spin_μB": 0, "structure": "One Cs lies 3.05 Å beyond the sheet's outer plane of atoms, in a hollow, with 4 P at 3.62, 3.71 (×2) and 4.13 Å.", "Bader_charges_e": ["Cs +0.91"], "one_electron_levels_in_the_gap_eV": {"HSE06": [], "r²SCAN+rVV10 with spin–orbit coupling": []}, "charge_correction_eV": 0.81, "nearest_atoms": ["Cs 0.00 0.00 4.11", "P 0.00 1.90 1.03", "P 1.63 -1.30 1.05", "P -1.64 -1.30 1.05", "P 0.00 -2.77 1.04"]}, {"charge": 0, "method": "HSE06", "net_spin_μB": 1, "structure": "One Cs lies 2.95 Å beyond the sheet's outer plane of atoms, in a hollow, with 4 P at 3.52, 3.62 (×2) and 4.05 Å.", "Bader_charges_e": ["Cs +0.87"], "one_electron_levels_in_the_gap_eV": {"HSE06": ["1.37: up, filled, 98% on P"], "r²SCAN+rVV10 with spin–orbit coupling": []}, "nearest_atoms": ["Cs 0.00 0.00 3.92", "P 0.00 -1.86 0.94", "P 1.62 1.31 0.97", "P -1.63 1.31 0.97", "P 0.00 2.79 0.99"]}, {"charge": -1, "method": "HSE06", "net_spin_μB": 0, "structure": "One Cs lies 2.88 Å beyond the sheet's outer plane of atoms, in a hollow, with 4 P at 3.45, 3.55 (×2) and 3.99 Å.", "Bader_charges_e": ["Cs +0.84"], "one_electron_levels_in_the_gap_eV": {"HSE06": ["1.36: filled, 98% on P"]}, "charge_correction_eV": 0.37, "nearest_atoms": ["Cs 0.00 0.00 3.85", "P 0.00 1.86 0.94", "P 1.62 -1.30 0.97", "P -1.62 -1.30 0.97", "P 0.00 -2.78 0.98"]}], "run_times": ["r²SCAN+rVV10 single point in our DFT code (48 atoms): 12 s on 4 vCPUs (AMD EPYC).", "r²SCAN+rVV10 rough relaxations of the search, up to eight in turn, in our DFT code, 15 runs (49 atoms): 58 to 2,223 s each on 4 vCPUs (AMD EPYC 9755).", "relaxations with a learned potential, and not DFT (49 atoms): 5 s on one shared H100.", "r²SCAN+rVV10 single point in our DFT code, 4 runs (144 to 145 atoms): 32 to 130 s each on 16 vCPUs (AMD EPYC, AMD EPYC 9755).", "r²SCAN+rVV10 relaxation in our DFT code, 9 runs (145 atoms): 145 to 2,080 s each on 16 vCPUs (AMD EPYC 9755, Intel Xeon 6975P-C).", "HSE06 single point in our DFT code (144 atoms): 13 s on one H200.", "HSE06 relaxation in our DFT code, 4 runs (145 atoms): 13 to 26 s each on one H100.", "HSE06 search for a lower electronic state in our DFT code, 3 runs (145 atoms): 26 to 39 s each on one H100.", "r²SCAN+rVV10 search for a lower electronic state in our DFT code, 2 runs (145 atoms): 222 to 317 s each on 16 vCPUs (AMD EPYC 9755).", "screened hybrid single point in our DFT code (144 atoms): 35 s on one H200.", "screened hybrid single point with a search for a lower electronic state in our DFT code, 3 runs (145 atoms): 41 to 99 s each on one H100.", "rev-vdW-DF2 single point in our DFT code (144 atoms): 20 s on 16 vCPUs (AMD EPYC).", "rev-vdW-DF2 relaxation with a search for a lower electronic state in our DFT code, 3 runs (145 atoms): 72 to 211 s each on 16 vCPUs (AMD EPYC 9755).", "r²SCAN+rVV10 spin–orbit single point in our DFT code (144 atoms): 10 s on one H100.", "r²SCAN+rVV10 spin–orbit single point with a search for a lower electronic state in our DFT code, 2 runs (145 atoms): 11 to 26 s each on one H100."]}